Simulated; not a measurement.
{"series": "Exchange of Cp in MCp2 with NH3, in the gas", "what_changes": "the central atom, M", "about": "These values are gathered from the members' own records, and the series may have further members that aren't given here. A pair of members is compared in the methods that have both. The methods disagree on it if two put it in opposite orders, each by more than any stated margin, and it's otherwise too close to tell if one is within that margin. Signs are counted likewise. A percentage is null where the mean size is within the margin. Agreement between methods doesn't show that they're right.", "quantities": [{"quantity": "the reaction's enthalpy at 298 K, in kJ/mol", "methods_and_checks": ["Single points, in Gaussian bases, on PBE0-D3(BJ) structures, with shared vibrational and spin–orbit terms. CCSD(T) is in a triple-zeta basis, with MP2's correction to quadruple zeta. A member may never have been made. The check that follows covers only the members that are marked as within it. On 30 measured exchange enthalpies (nearly all the mean, per ligand, of replacing all of a centre's halides, methyls or hydrides with HF or water), ωB97M-V is off by a mean of 5 kJ/mol (11%), and passes the marks that were set beforehand."], "members": [{"member": "MgCp2", "ωB97M-V": 96.2, "PBE0-D3(BJ)": 103.1, "r²SCAN-D4": 104.6, "ωB97M(2)": 97.5, "CCSD(T)": 94.3}, {"member": "SrCp2", "ωB97M-V": 156.4, "PBE0-D3(BJ)": 158.1, "r²SCAN-D4": 156.6, "ωB97M(2)": 160.6, "CCSD(T)": 157.6}, {"member": "VCp2", "ωB97M-V": 191.8, "PBE0-D3(BJ)": 190.2, "r²SCAN-D4": 189.0, "ωB97M(2)": 201.3, "CCSD(T)": 192.2}, {"member": "CrCp2", "note": "The reaction energy by ωB97M(2) lies 41 kJ/mol outside the range of ωB97M-V, PBE0-D3(BJ) and r²SCAN-D4. Either side may be wrong, as where one determinant describes a species badly. In ωB97M-V the quintet of CrCp2 is only 20 kJ/mol higher, which is too little to be sure of its spin. The DFT code warned of CrCp2 in CCSD(T) (reference not lowest), so that method's value is less sure.", "ωB97M-V": 122.7, "PBE0-D3(BJ)": 113.6, "r²SCAN-D4": 139.6, "ωB97M(2)": 180.3, "CCSD(T)": 145.5}, {"member": "MnCp2", "note": "The methods disagree on the spin of MnCp2: the doublet is lower in r²SCAN-D4 and ωB97M(2). Every value is for the sextet. ", "ωB97M-V": 79.9, "PBE0-D3(BJ)": 75.2, "r²SCAN-D4": 72.7, "ωB97M(2)": 79.8, "CCSD(T)": 75.9}, {"member": "FeCp2", "note": "ωB97M-V's reaction energy is 72 kJ/mol below CCSD(T)'s 242 (both electronic), so the main value is unsure. CCSD(T) is unsure for FeCp2, whose T1 diagnostic is 0.045. Its own record has more doubts.", "ωB97M-V": 159.9, "PBE0-D3(BJ)": 144.2, "r²SCAN-D4": 213.0, "ωB97M(2)": 366.4, "CCSD(T)": 231.5}, {"member": "RuCp2", "ωB97M-V": 300.1, "PBE0-D3(BJ)": 298.2, "r²SCAN-D4": 289.0, "ωB97M(2)": 325.3, "CCSD(T)": 308.6}, {"member": "OsCp2", "ωB97M-V": 301.2, "PBE0-D3(BJ)": 297.4, "r²SCAN-D4": 279.0, "ωB97M(2)": 319.7, "CCSD(T)": 294.8}, {"member": "CoCp2", "note": "ωB97M-V's reaction energy is 61 kJ/mol below CCSD(T)'s 183 (both electronic), so the main value is unsure. In ωB97M-V the quartet of CoCp2 is only 11 kJ/mol higher, which is too little to be sure of its spin. The methods disagree on the spin of CoCp(NH2): the broken-symmetry doublet (a mixture of spins, with ⟨S²⟩ = 1.10 in ωB97M-V) is lower in ωB97M(2). Every value is for the quartet. CCSD(T) is unsure for CoCp2, whose T1 diagnostic is 0.043. Its own record has more doubts.", "ωB97M-V": 120.1, "PBE0-D3(BJ)": 118.0, "r²SCAN-D4": 158.5, "ωB97M(2)": 252.1, "CCSD(T)": 180.7}, {"member": "NiCp2", "note": "CCSD(T) is unsure for NiCp(NH2), whose T1 diagnostic is 0.046. Its own record has more doubts.", "ωB97M-V": 122.7, "PBE0-D3(BJ)": 121.0, "r²SCAN-D4": 127.0, "ωB97M(2)": 149.0, "CCSD(T)": 142.8}], "agreement": {"margin": 4.0, "all methods": {"on_each_member's_sign": {"agree": 10, "disagree": 0}, "on_each_pair's_order": {"agree": 34, "disagree": 8, "too_close_to_tell": 3}}, "PBE0-D3(BJ) against ωB97M-V": {"on_each_member's_sign": {"agree": 10, "disagree": 0}, "on_each_pair's_order": {"agree": 40, "disagree": 0, "too_close_to_tell": 5}, "mean_difference": -3.2, "mean_absolute_difference_as_percent_of_the_mean_size": 3.0, "mean_absolute_difference_in_changes_between_members_as_percent_of_their_mean_size": 7.7}, "r²SCAN-D4 against ωB97M-V": {"on_each_member's_sign": {"agree": 10, "disagree": 0}, "on_each_pair's_order": {"agree": 38, "disagree": 1, "too_close_to_tell": 6}, "mean_difference": 7.8, "mean_absolute_difference_as_percent_of_the_mean_size": 10.0, "mean_absolute_difference_in_changes_between_members_as_percent_of_their_mean_size": 30.1}, "ωB97M(2) against ωB97M-V": {"on_each_member's_sign": {"agree": 10, "disagree": 0}, "on_each_pair's_order": {"agree": 34, "disagree": 6, "too_close_to_tell": 5}, "mean_difference": 48.1, "mean_absolute_difference_as_percent_of_the_mean_size": 29.1, "mean_absolute_difference_in_changes_between_members_as_percent_of_their_mean_size": 79.0}, "CCSD(T) against ωB97M-V": {"on_each_member's_sign": {"agree": 10, "disagree": 0}, "on_each_pair's_order": {"agree": 38, "disagree": 2, "too_close_to_tell": 5}, "mean_difference": 17.3, "mean_absolute_difference_as_percent_of_the_mean_size": 12.0, "mean_absolute_difference_in_changes_between_members_as_percent_of_their_mean_size": 34.3}}}, {"quantity": "the saddle point's enthalpy over the separate reactants at 298 K, in kJ/mol", "methods_and_checks": ["Single points, in Gaussian bases, on PBE0-D3(BJ) structures, with shared vibrational and spin–orbit terms. CCSD(T) is in a triple-zeta basis, with MP2's correction to quadruple zeta. A member may never have been made. The check that follows covers only the members that are marked as within it. A check on 9 measured activation energies (of β-hydride elimination from alkyls of B, Al and Ga, and of the decay of SiH4, Si2H6 and GeH4) missed its marks, as only 5 gave a saddle in PBE0. With ωB97M-V added for such saddles, 9 of the same cases give one, and ωB97M-V is off by a mean of 10 kJ/mol (6.3%), and most on Si2H6, whose saddle lies under its products. Its changes between like molecules are 83% off, and too few are clear for a verdict. Any complex of the two reactants isn't calculated here. Where a Lewis acid meets a base such as NH3 or H2O, the barrier from their complex can be higher by 100 kJ/mol or more."], "members": [{"member": "MgCp2", "note": "In enthalpy the saddle lies below the separate products, so parting those takes more than this barrier.", "ωB97M-V": 80.0, "PBE0-D3(BJ)": 75.5, "r²SCAN-D4": 73.3, "ωB97M(2)": 83.0, "CCSD(T)": 81.7}, {"member": "SrCp2", "note": "PBE0-D3(BJ) gave no saddle here that could be followed down to both sides, so for this barrier the structures and vibrations of the saddle and the reactants are ωB97M-V's. In enthalpy the saddle lies below the separate products, so parting those takes more than this barrier.", "ωB97M-V": 96.0, "PBE0-D3(BJ)": 85.0, "r²SCAN-D4": 72.9, "ωB97M(2)": 96.7, "CCSD(T)": 90.0}, {"member": "VCp2", "note": "In enthalpy the saddle lies below the separate products, so parting those takes more than this barrier.", "ωB97M-V": 165.7, "PBE0-D3(BJ)": 150.6, "r²SCAN-D4": 134.7, "ωB97M(2)": 170.2, "CCSD(T)": 165.6}, {"member": "CrCp2", "note": "The saddle is a triplet, and leads to products of that spin or to their complex. Reaching the quintet product needs a change of spin, and a saddle in that spin may lie lower. The reaction energy by ωB97M(2) lies 41 kJ/mol outside the range of ωB97M-V, PBE0-D3(BJ) and r²SCAN-D4. Either side may be wrong, as where one determinant describes a species badly. In ωB97M-V the quintet of CrCp2 is only 20 kJ/mol higher, which is too little to be sure of its spin. The DFT code warned of CrCp2 in CCSD(T) (reference not lowest), so that method's value is less sure.", "ωB97M-V": 182.4, "PBE0-D3(BJ)": 158.3, "r²SCAN-D4": 140.8, "ωB97M(2)": 188.2, "CCSD(T)": 176.8}, {"member": "MnCp2", "note": "In enthalpy the saddle lies below the separate products, so parting those takes more than this barrier. The methods disagree on the spin of MnCp2: the doublet is lower in r²SCAN-D4 and ωB97M(2). Every value is for the sextet. ", "ωB97M-V": 73.3, "PBE0-D3(BJ)": 56.3, "r²SCAN-D4": 49.8, "ωB97M(2)": 75.6, "CCSD(T)": 71.3}, {"member": "FeCp2", "note": "The saddle is a singlet, and leads to products of that spin or to their complex. Reaching the quintet product needs a change of spin, and a saddle in that spin may lie lower. ωB97M-V's reaction energy is 72 kJ/mol below CCSD(T)'s 242 (both electronic), so the main value is unsure. In ωB97M-V, the saddle is a mixture of spins (⟨S²⟩ is 0.76, against 0.00 for a pure singlet), and its energy isn't corrected for that. CCSD(T) is unsure for FeCp2, whose T1 diagnostic is 0.045. CCSD(T) is unsure for the saddle, whose T1 diagnostic is 0.062. Its own record has more doubts.", "ωB97M-V": 235.2, "PBE0-D3(BJ)": 213.5, "r²SCAN-D4": 213.5, "ωB97M(2)": 344.6, "CCSD(T)": 282.2}, {"member": "RuCp2", "note": "In enthalpy the saddle lies below the separate products, so parting those takes more than this barrier.", "ωB97M-V": 244.1, "PBE0-D3(BJ)": 219.0, "r²SCAN-D4": 195.1, "ωB97M(2)": 241.5, "CCSD(T)": 235.1}, {"member": "OsCp2", "note": "In enthalpy the saddle lies below the separate products, so parting those takes more than this barrier.", "ωB97M-V": 230.0, "PBE0-D3(BJ)": 202.6, "r²SCAN-D4": 180.5, "ωB97M(2)": 225.7, "CCSD(T)": 219.2}, {"member": "CoCp2", "note": "The saddle is a doublet, and leads to products of that spin or to their complex. Reaching the quartet product needs a change of spin, and a saddle in that spin may lie lower. ωB97M-V's reaction energy is 61 kJ/mol below CCSD(T)'s 183 (both electronic), so the main value is unsure. In ωB97M-V the quartet of CoCp2 is only 11 kJ/mol higher, which is too little to be sure of its spin. CCSD(T) is unsure for CoCp2, whose T1 diagnostic is 0.043. CCSD(T) is unsure for the saddle, whose T1 diagnostic is 0.051. Its own record has more doubts.", "ωB97M-V": 140.8, "PBE0-D3(BJ)": 125.0, "r²SCAN-D4": 114.4, "ωB97M(2)": 171.3, "CCSD(T)": 157.3}, {"member": "NiCp2", "note": "CCSD(T) is unsure for NiCp(NH2), whose T1 diagnostic is 0.046. The DFT code warned of the saddle in CCSD(T) (large singles), so that method's value is less sure.", "ωB97M-V": 137.2, "PBE0-D3(BJ)": 124.5, "r²SCAN-D4": 124.6, "ωB97M(2)": 168.4, "CCSD(T)": 161.3}], "agreement": {"margin": 4.0, "all methods": {"on_each_member's_sign": {"agree": 10, "disagree": 0}, "on_each_pair's_order": {"agree": 40, "disagree": 1, "too_close_to_tell": 4}}, "PBE0-D3(BJ) against ωB97M-V": {"on_each_member's_sign": {"agree": 10, "disagree": 0}, "on_each_pair's_order": {"agree": 44, "disagree": 0, "too_close_to_tell": 1}, "mean_difference": -17.4, "mean_absolute_difference_as_percent_of_the_mean_size": 11.0, "mean_absolute_difference_in_changes_between_members_as_percent_of_their_mean_size": 11.1}, "r²SCAN-D4 against ωB97M-V": {"on_each_member's_sign": {"agree": 10, "disagree": 0}, "on_each_pair's_order": {"agree": 42, "disagree": 1, "too_close_to_tell": 2}, "mean_difference": -28.5, "mean_absolute_difference_as_percent_of_the_mean_size": 18.0, "mean_absolute_difference_in_changes_between_members_as_percent_of_their_mean_size": 22.2}, "ωB97M(2) against ωB97M-V": {"on_each_member's_sign": {"agree": 10, "disagree": 0}, "on_each_pair's_order": {"agree": 41, "disagree": 1, "too_close_to_tell": 3}, "mean_difference": 18.1, "mean_absolute_difference_as_percent_of_the_mean_size": 12.3, "mean_absolute_difference_in_changes_between_members_as_percent_of_their_mean_size": 41.1}, "CCSD(T) against ωB97M-V": {"on_each_member's_sign": {"agree": 10, "disagree": 0}, "on_each_pair's_order": {"agree": 43, "disagree": 1, "too_close_to_tell": 1}, "mean_difference": 5.58, "mean_absolute_difference_as_percent_of_the_mean_size": 7.7, "mean_absolute_difference_in_changes_between_members_as_percent_of_their_mean_size": 25.7}}}]}